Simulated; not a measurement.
{"formula": "Sr2YPuO6", "space_group": "P2_1/c", "property": "effective masses", "method": {"name": "r²SCAN without spin–orbit coupling or phonons, as the bare bands' conductivity masses, averaged over each edge's carriers at 300 K", "program": "The DFT code and BoltzTraP2 26.3.1"}, "notes": ["A carrier's mass is the harmonic mean over directions.", "The distance to the next band is the least at one k-point, among the states within 0.1 eV of the edge.", "The moments are held in their order, which a real crystal may have lost at 300 K. Another order, even of nearly the same energy, can halve or double a heavy mass.", "Values are capped at 50 mₑ. A heavier mass is only rough, and the interpolation's noise can make it far too light.", "In reality an actinide's 5f bands are much changed by spin–orbit coupling and by correlation, which are left out, so the figures for any edge that is made of them are only a rough guide.", "The remaining notes are on the crystal's structure and ground state.", "A partly filled 5f shell has several states in r²SCAN, and a calculation can end in one that is up to 0.1 eV per atom above the lowest, with another gap and another ranking of the magnetic orders.", "r²SCAN puts the filled 5f levels of plutonium too high and the empty ones too low, so the real gap may be much wider than r²SCAN's, as it was by 1.5 to 2 eV in our tests of three dioxides.", "r²SCAN can choose the wrong magnetic order, or give one to a crystal that really has none."], "caution": "Some of these results are doubtful; see the notes after them.", "structure": {"cell": {"a": 5.933, "b": 6.057, "c": 10.323, "beta": 125.1}, "sites": [["Sr", "4e", 0.2608, 0.0438, 0.7491], ["Y", "2a", 0, 0, 0], ["Pu", "2d", 0.5, 0, 0.5], ["O", "4e", 0.1591, 0.0363, 0.2572], ["O", "4e", 0.262, 0.699, 0.0504], ["O", "4e", 0.357, 0.2129, 0.0546]], "relaxed_in": "r²SCAN", "starting_structure": "a calculated one from the Alexandria database"}, "values": {"electron_mass_mₑ": "over 50", "electron_masses_by_direction_mₑ": {"along c": "over 50", "along b": "over 50", "normal to the bc plane": "over 50"}, "electron_density_of_states_mass_mₑ": 35, "effective_density_of_conduction_states_at_300_K_per_cm3": 5.2e+21, "distance_to_the_next_conduction_band_of_its_spin_eV": 0.0, "hole_mass_mₑ": 6.7, "hole_masses_by_direction_mₑ": {"along c": 3.7, "along b": 5.7, "normal to the bc plane": "over 50"}, "hole_density_of_states_mass_mₑ": 6.6, "effective_density_of_valence_states_at_300_K_per_cm3": 4.3e+20, "distance_to_the_next_valence_band_of_its_spin_eV": 0.0}, "ground_state": {"method": "r²SCAN", "program": "dft", "energy_above_hull_meV_per_atom": 0, "magnetic_order": "antiferromagnetic"}, "notes_on_the_results": {"notes": ["Electrons: 1400 mₑ along c, 2100 along b and 17000 normal to the bc plane, with a harmonic mean of 2400. Their density-of-states mass, with all bands and valleys, is 35.2 mₑ. At the edge's own wavevector, the next band of its spin lies 0.01 eV higher. Among the states within 0.1 eV of the edge, that vertical distance falls to zero.", "Holes: 3.68 mₑ along c, 5.74 along b and 530 normal to the bc plane, with a harmonic mean of 6.70. Their density-of-states mass, with all bands and valleys, is 6.61 mₑ. At the edge's own wavevector, the next band of its spin lies 0.12 eV lower. Among the states within 0.1 eV of the edge, that vertical distance falls to zero.", "The gap of these bands, 1.35 eV, is well under HSE06's, 3.11, so their edges may be other states than the real ones, or have other shapes.", "The magnetic cell is twice as large as the crystal's primitive cell. That folds the bands, so the next band can be the same one, brought from another wavevector.", "The remaining notes are on the crystal's structure and ground state.", "The ground state's moments on plutonium are the spins alone, without the orbital moments that spin–orbit coupling brings. The real moments on plutonium, and their order, may be quite different, or they may vanish."], "on_the_method": {"known_error": "We have no test on magnets or on bands as narrow as its electrons' and holes', whose masses depend strongly on the functional, and whose real carriers often hop as small polarons."}}, "run_times": {"this_property": ["r²SCAN single point with band energies, 8 runs (40 atoms, 72 k-points, spin-polarised): from 4.3 min (bands at 52 k-points) to 20 min (bands at 204 k-points) on 16 vCPUs, summing to 1.8 h.", "BoltzTraP2, band interpolation and Boltzmann transport (40 atoms, 20 bands, 269 irreducible k-points): 5 s on 4 vCPUs (AMD EPYC).", "Together these used 29 vCPU-hours."]}}